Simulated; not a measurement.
{"formula": "EuC2O2N2", "space_group": "R3c", "property": "band gap", "method": {"name": "HSE06, without phonons or spin–orbit coupling", "program": "our DFT code", "known_error": "In our tests on three rock-salt chalcogenides of divalent europium, HSE06's gap was 1 to 1.5 eV narrower than the measured one, and we have no test on its other compounds."}, "notes": ["With divalent europium this gap depends on the code: VASP's is usually about 0.3 eV narrower than our DFT code's.", "HSE06 with spin–orbit coupling isn't set up here for magnets.", "Coordinates of k are in the reciprocal axes of the conventional cell.", "The remaining notes are on the crystal's structure and ground state.", "r²SCAN can make the volume of a compound of divalent Eu 5% too small.", "r²SCAN puts europium's filled 4f states too high, so the real gap may be much wider than r²SCAN's.", "r²SCAN can choose the wrong magnetic order, or give one to a crystal that really has none."], "values": {"band_gap_eV": 2.17, "gap_type": "direct", "valence_top_at": "zone-boundary point k = (0.5, 0.5, 0)", "conduction_bottom_at": "zone-boundary point k = (0.5, 0.5, 0)", "least_direct_gap_eV": 2.17, "band_gap_with_spin_orbit_eV": null}, "structure": {"cell": {"a": 11.844, "c": 12.371}, "sites": [["Eu", "18b", 0.0036, 0.3584, 0], ["C", "18b", 0.1208, 0.0216, 0.1383], ["C", "18b", 0.1267, 0.0406, 0.8774], ["O", "18b", 0.1395, 0.4262, 0.8114], ["O", "18b", 0.1664, 0.4161, 0.5379], ["N", "18b", 0.0228, 0.1253, 0.637], ["N", "18b", 0.0424, 0.131, 0.379]], "relaxed_in": "r²SCAN", "starting_structure": "a measured one from the Crystallography Open Database"}, "ground_state": {"method": "r²SCAN", "program": "our DFT code", "energy_above_hull_meV_per_atom": 1, "band_gap_eV": 0.43, "magnetic_order": "ferromagnetic"}, "notes_on_the_results": {"notes": ["Both edges belong to the majority spin."]}, "run_times": {"this_property": ["Our DFT code, HSE06 single point with band energies (42 atoms, 3×3×3 k-mesh, bands at 4 k-points, spin-polarised): 2.3 min on 32 vCPUs (AMD EPYC)."]}}